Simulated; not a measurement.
{"material": "amorphous SiO₂/largely crystalline HfO₂ with an oxide layer of Ge, at 10.9×10¹⁴ cations/cm²", "family": "thinner and thicker dipole layers between amorphous silica and largely crystalline hafnia", "design": {"dopant": "Ge", "codopant": null, "share": 50, "cations": 12}, "added_cations_1e14_per_cm2": {"Ge": 10.88}, "method": "Learned potentials made this structure. NEP89 quenched the two films, and PET-MAD relaxed them, and then, with every mass set to 25 u, melted the middle of the stack at 5000 K, held it at 3200 K for 4.5 ps, cooled it to 1400 K in 9 ps and then to 100 K, and relaxed it. r²SCAN at 500 eV (PAW, Γ point, dipole correction) then relaxed it for up to 12 steps, towards 0.12 eV/Å. Atoms tagged 0 stayed where the potentials put them, and those tagged 2 moved as one body. The undoped stacks' and crystalline oxides' values were calculated beforehand in the DFT code, with the same PAW files. A threshold shift is the vacuum step of a blank, which is the same stack with a layer of HfO₂, less this stack's. The blank's layer has as many cations as this one. What HSE06 adds to the blank is taken from a blank with eight. No cell was tested for whether bonds still join the silica to the hafnia.", "check_against_measurements": "At this dose the method failed its check. With La, Al and Y, mean shifts from the blank were 0.37 V off, where predicting no shift gives 0.29, though the three came out in the measured order. From the stack with no layer, which wasn't the check's zero, they were 0.20 V off. The measured values were interpolated or scaled from other doses, and the other elements and quantities are unchecked at this one. No measured shift was compared for Ge.", "limits": "There is no silicon channel, gate metal or fixed charge, and the layer was put at the interface by hand. The potentials have no explicit long-range electrostatics. PET-MAD's energies favour large dipoles more than r²SCAN's do, so it probably exaggerates differences between layers. The slab's free faces can set its gap. The melt's height is fixed by an assumed volume for each oxide, which the added thickness mostly repeats.", "note": "This is one small glass. Its step scatters from glass to glass by 0.6 to 1.2 V, depending on the layer, so only the mean of many is a prediction. A state's shares are as the DFT code divides it among the atoms, and another division would give other shares.", "zero_of_the_shifts": "The blank only adds HfO₂ to HfO₂, which should shift nothing, yet its vacuum step lies 0.41 ± 0.05 V from that of the stack with no layer, for an unknown cause. So the zero of these shifts is unsure by about that much, and those from the blank were mostly more negative than the measured ones. This layer's mean shift is negative from the blank and positive from the stack with no layer, so the calculation doesn't show which way it moves a threshold.", "threshold_shift_of_all_cells_V": {"mean": -0.323, "standard_error": 0.074, "cells": 127, "mean_from_the_stack_with_no_layer": 0.088}, "r2SCAN": {"vacuum_step_hafnia_less_silica_eV": -2.231, "slab_gap_eV": 3.256, "highest_filled_state_shares": {"Si": 0.04, "O": 0.95, "Hf": 0.0, "Ge": 0.01}, "lowest_empty_state_shares": {"Si": 0.01, "O": 0.59, "Hf": 0.11, "Ge": 0.3}, "threshold_shift_V": 0.883, "largest_force_left_eV_per_angstrom": 0.118, "dopants": {"Ge": {"effective_coordination_number": 4.21, "oxygen_bond_angstrom": 1.777, "share_of_its_oxygens_on_Si": 0.11, "share_of_its_oxygens_on_Hf": 0.57}}, "Si_O_Si_bridges": 46, "oxygens_on_one_Si": 5, "O_O_bonds": 0}, "structure_from_the_learned_potentials": {"cell_angstrom": [10.5, 10.5, 30.0], "elements": "Si O Si Si Si O O O O Si O O Si O O O O O Si O O Si O O Si Si O Si O Si O O O O Si O O Si O Si O O O Si Si O Si Si Si O Si O O O Si O O O O O O O O Si O O O O O Si O O O Hf Hf Hf Hf Hf Hf O Hf O Hf O O O O O Hf Hf O O O O Hf O O O Hf O O O O O Hf O O O O Hf Hf Hf Hf O O O O O O O O Hf O Hf O O O Hf O O O O Hf O O O O Hf O Hf O O Hf O O O Ge O O O Ge Ge O Ge Ge O O O O O O O Ge O Ge Ge O O Ge O Ge O Ge O O O Ge O O O", "tags": "111101100011101111100011001001100010010001111001001111000110010000110111121221211111212122211222211112121211212212112211112112211122112222221222111111111111111111111111111111111111", "positions_angstrom": [[9.306, 8.208, 11.962], [9.247, 9.944, 11.902], [5.382, 8.603, 10.642], [2.267, 7.275, 9.326], [8.864, 7.868, 6.195], [10.101, 1.997, 11.677], [1.524, 6.005, 10.01], [5.533, 2.681, 6.532], [7.373, 4.471, 5.892], [2.384, 2.802, 8.748], [3.553, 9.171, 12.943], [9.253, 3.926, 10.143], [5.475, 4.856, 11.671], [10.433, 10.126, 8.423], [4.427, 9.768, 10.025], [8.764, 1.061, 9.685], [8.72, 8.22, 10.354], [3.273, 1.681, 9.538], [7.836, 7.506, 9.245], [9.747, 3.645, 5.243], [7.304, 3.575, 8.336], [9.928, 2.061, 5.623], [4.447, 7.43, 11.287], [8.073, 7.741, 13.06], [4.35, 5.27, 8.652], [6.373, 3.944, 7.043], [10.469, 8.379, 13.221], [0.784, 9.171, 7.411], [3.167, 4.187, 8.533], [0.967, 5.992, 11.559], [10.049, 6.708, 11.636], [6.188, 0.344, 5.513], [8.029, 0.079, 7.359], [1.421, 7.861, 8.096], [0.072, 3.314, 10.855], [2.064, 2.247, 7.284], [4.922, 0.519, 7.866], [6.04, 1.795, 11.64], [10.311, 8.581, 6.274], [8.949, 4.845, 6.025], [3.718, 6.763, 8.732], [2.256, 8.403, 10.531], [6.836, 5.66, 12.01], [8.5, 4.548, 8.885], [4.576, 0.744, 9.4], [1.906, 10.106, 6.728], [2.13, 1.106, 6.151], [8.937, 0.892, 11.306], [5.07, 1.144, 6.366], [5.334, 5.141, 7.384], [5.004, 9.988, 13.028], [6.041, 9.269, 11.979], [5.831, 1.498, 10.073], [7.813, 5.904, 9.37], [7.746, 10.481, 5.753], [3.649, 1.097, 5.568], [9.071, 6.394, 5.52], [5.039, 4.986, 10.123], [5.804, 3.324, 11.98], [9.815, 1.931, 7.252], [0.899, 1.515, 5.152], [4.877, 1.014, 12.477], [9.45, 4.824, 7.582], [9.256, 0.728, 8.191], [8.181, 7.773, 7.68], [7.981, 8.925, 5.313], [4.394, 5.244, 12.865], [7.55, 1.377, 12.041], [8.751, 1.072, 5.036], [3.033, 7.973, 11.923], [6.323, 8.039, 9.494], [1.069, 2.959, 9.64], [9.024, 9.106, 20.756], [7.067, 9.18, 24.535], [6.773, 5.457, 17.475], [8.817, 6.596, 23.436], [5.314, 1.345, 23.434], [3.631, 4.888, 20.832], [5.315, 6.594, 23.437], [8.462, 4.371, 16.913], [5.41, 2.326, 19.557], [8.708, 6.419, 21.328], [8.535, 3.002, 18.77], [1.638, 3.949, 20.924], [1.814, 10.475, 24.904], [7.292, 1.429, 19.512], [0.07, 5.188, 22.957], [1.682, 6.402, 21.366], [0.066, 9.183, 24.536], [1.815, 6.595, 23.44], [0.062, 10.437, 22.952], [1.836, 1.183, 20.856], [10.404, 3.866, 19.092], [3.563, 10.432, 22.95], [0.066, 3.931, 24.538], [7.066, 2.458, 23.146], [1.813, 2.781, 24.961], [5.415, 6.165, 21.359], [2.029, 7.613, 19.73], [3.774, 8.596, 19.94], [10.445, 6.738, 19.401], [8.817, 8.032, 24.963], [0.571, 0.621, 16.683], [5.315, 10.473, 24.906], [7.334, 10.457, 20.867], [0.066, 7.713, 23.146], [8.392, 4.003, 20.632], [8.875, 5.105, 14.143], [8.813, 10.474, 24.91], [3.454, 10.251, 20.797], [8.817, 1.345, 23.435], [3.566, 9.181, 24.534], [0.12, 10.377, 20.787], [1.815, 8.035, 24.964], [5.622, 3.77, 20.95], [4.187, 0.603, 18.931], [7.067, 10.431, 22.95], [3.565, 7.707, 23.148], [4.997, 8.676, 17.3], [3.146, 5.987, 19.356], [3.59, 3.167, 19.645], [7.126, 0.807, 15.366], [0.065, 2.465, 23.143], [1.586, 2.697, 19.339], [0.444, 8.648, 15.841], [7.066, 7.708, 23.147], [8.812, 5.223, 24.907], [8.611, 7.517, 19.58], [5.331, 0.851, 21.219], [4.336, 4.12, 15.538], [5.316, 2.781, 24.96], [3.562, 5.18, 22.954], [10.467, 5.152, 20.778], [2.464, 2.148, 14.826], [7.063, 5.182, 22.952], [3.564, 2.458, 23.146], [5.313, 5.222, 24.91], [3.564, 3.929, 24.537], [8.817, 2.782, 24.963], [1.813, 1.347, 23.432], [6.767, 8.908, 19.584], [5.316, 8.032, 24.96], [7.066, 3.929, 24.535], [1.815, 5.224, 24.917], [6.384, 0.038, 17.175], [8.499, 1.653, 17.083], [10.206, 9.504, 14.454], [4.911, 5.955, 17.43], [7.563, 7.38, 17.454], [2.243, 2.867, 17.435], [9.597, 0.423, 17.661], [6.855, 8.952, 17.815], [0.988, 9.425, 18.732], [7.617, 6.138, 13.486], [8.761, 3.754, 15.248], [7.49, 2.652, 14.781], [0.529, 0.481, 13.97], [10.185, 1.296, 19.13], [1.662, 9.151, 21.188], [3.781, 6.92, 15.159], [2.123, 6.743, 12.486], [6.521, 3.583, 18.369], [1.523, 9.285, 17.034], [10.37, 3.091, 15.295], [6.917, 5.082, 21.052], [3.947, 7.258, 16.877], [5.703, 10.187, 14.484], [8.943, 1.04, 21.413], [0.836, 1.671, 15.161], [8.659, 10.159, 15.092], [3.412, 2.78, 16.141], [0.758, 4.396, 11.864], [4.661, 5.517, 14.546], [8.753, 9.445, 18.026], [2.373, 7.688, 17.515], [4.758, 1.681, 16.533], [4.46, 0.037, 17.26], [7.221, 5.924, 19.392], [6.406, 5.881, 14.884], [2.96, 10.124, 16.444]]}, "structure_after_r2SCAN": {"cell_angstrom": [10.5, 10.5, 30.0], "elements": "Si O Si Si Si O O O O Si O O Si O O O O O Si O O Si O O Si Si O Si O Si O O O O Si O O Si O Si O O O Si Si O Si Si Si O Si O O O Si O O O O O O O O Si O O O O O Si O O O Hf Hf Hf Hf Hf Hf O Hf O Hf O O O O O Hf Hf O O O O Hf O O O Hf O O O O O Hf O O O O Hf Hf Hf Hf O O O O O O O O Hf O Hf O O O Hf O O O O Hf O O O O Hf O Hf O O Hf O O O Ge O O O Ge Ge O Ge Ge O O O O O O O Ge O Ge Ge O O Ge O Ge O Ge O O O Ge O O O", "tags": "111101100011101111100011001001100010010001111001001111000110010000110111121221211111212122211222211112121211212212112211112112211122112222221222111111111111111111111111111111111111", "positions_angstrom": [[9.505, 8.252, 11.812], [9.298, 9.98, 11.789], [5.427, 8.655, 10.671], [2.274, 7.275, 9.315], [8.864, 7.868, 6.195], [10.033, 2.063, 11.692], [1.539, 6.003, 9.997], [5.533, 2.681, 6.532], [7.373, 4.471, 5.892], [2.384, 2.802, 8.748], [3.552, 9.258, 12.896], [9.274, 3.971, 10.139], [5.67, 4.905, 11.573], [10.433, 10.126, 8.423], [4.46, 9.794, 10.032], [8.735, 1.111, 9.676], [8.964, 8.193, 10.221], [3.314, 1.717, 9.551], [7.91, 7.511, 9.24], [9.747, 3.645, 5.243], [7.304, 3.575, 8.336], [9.928, 2.061, 5.623], [4.499, 7.479, 11.31], [8.323, 7.888, 12.983], [4.35, 5.27, 8.652], [6.373, 3.944, 7.043], [10.856, 8.545, 12.809], [0.784, 9.171, 7.411], [3.167, 4.187, 8.533], [1.038, 5.958, 11.56], [10.094, 6.636, 11.662], [6.188, 0.344, 5.513], [8.029, 0.079, 7.359], [1.421, 7.861, 8.096], [0.082, 3.333, 10.838], [2.064, 2.247, 7.284], [4.922, 0.519, 7.866], [6.085, 1.832, 11.603], [10.311, 8.581, 6.274], [8.949, 4.845, 6.025], [3.718, 6.763, 8.732], [2.287, 8.4, 10.517], [6.966, 5.819, 11.899], [8.499, 4.556, 8.873], [4.604, 0.766, 9.395], [1.906, 10.106, 6.728], [2.13, 1.106, 6.151], [8.938, 0.925, 11.28], [5.07, 1.144, 6.366], [5.334, 5.141, 7.384], [4.985, 10.101, 12.992], [6.055, 9.354, 12.003], [5.894, 1.497, 10.05], [7.808, 5.912, 9.361], [7.746, 10.481, 5.753], [3.649, 1.097, 5.568], [9.071, 6.394, 5.52], [5.107, 5.001, 10.08], [6.124, 3.392, 11.857], [9.815, 1.931, 7.252], [0.899, 1.515, 5.152], [4.862, 1.135, 12.418], [9.45, 4.824, 7.582], [9.256, 0.728, 8.191], [8.181, 7.773, 7.68], [7.981, 8.925, 5.313], [4.592, 5.206, 12.776], [7.54, 1.274, 12.157], [8.751, 1.072, 5.036], [3.059, 8.001, 11.914], [6.446, 8.109, 9.593], [1.057, 2.907, 9.633], [9.464, 9.365, 20.284], [7.513, 9.427, 24.053], [7.219, 5.714, 17.009], [9.263, 6.843, 22.954], [5.761, 1.591, 22.951], [4.07, 5.12, 20.342], [5.761, 6.841, 22.955], [8.972, 4.601, 16.559], [5.822, 2.555, 19.003], [9.203, 6.695, 20.86], [8.967, 3.271, 18.34], [2.097, 4.201, 20.515], [2.26, 10.722, 24.422], [7.72, 1.685, 19.023], [0.516, 5.434, 22.475], [2.112, 6.66, 20.899], [0.512, 9.43, 24.054], [2.261, 6.841, 22.958], [0.508, 10.684, 22.47], [2.278, 1.421, 20.428], [10.842, 4.118, 18.689], [4.01, 10.679, 22.467], [0.512, 4.178, 24.056], [7.513, 2.704, 22.664], [2.259, 3.028, 24.479], [5.846, 6.406, 20.874], [2.452, 7.871, 19.278], [4.224, 8.804, 19.502], [10.893, 6.996, 18.918], [9.263, 8.279, 24.481], [0.987, 0.809, 16.207], [5.761, 10.72, 24.424], [7.776, 10.728, 20.384], [0.513, 7.96, 22.663], [8.82, 4.254, 20.202], [9.237, 5.236, 13.843], [9.26, 10.72, 24.428], [3.916, 10.484, 20.307], [9.263, 1.592, 22.953], [4.012, 9.428, 24.052], [0.564, 10.601, 20.313], [2.262, 8.281, 24.482], [6.046, 3.999, 20.429], [4.651, 0.79, 18.442], [7.514, 10.678, 22.468], [4.011, 7.954, 22.666], [5.466, 8.968, 16.889], [3.517, 6.205, 18.878], [4.008, 3.408, 19.142], [7.517, 0.975, 14.766], [0.511, 2.712, 22.661], [1.995, 2.928, 18.957], [0.886, 8.844, 15.417], [7.513, 7.954, 22.664], [9.259, 5.47, 24.425], [9.064, 7.769, 19.107], [5.774, 1.108, 20.737], [4.54, 4.498, 15.525], [5.762, 3.028, 24.478], [4.008, 5.427, 22.472], [10.916, 5.422, 20.313], [2.91, 2.406, 14.411], [7.509, 5.428, 22.47], [4.011, 2.705, 22.664], [5.76, 5.469, 24.428], [4.01, 4.176, 24.055], [9.263, 3.029, 24.481], [2.259, 1.593, 22.95], [7.228, 9.188, 19.102], [5.762, 8.279, 24.478], [7.512, 4.176, 24.053], [2.262, 5.471, 24.434], [6.892, 0.314, 16.66], [8.973, 1.952, 16.609], [10.65, 9.698, 14.042], [5.41, 6.32, 17.17], [8.029, 7.638, 16.994], [2.518, 2.979, 17.031], [10.023, 0.71, 17.202], [7.346, 9.231, 17.337], [1.437, 9.693, 18.303], [7.943, 6.236, 13.272], [9.178, 3.874, 14.941], [7.818, 2.893, 14.463], [1.059, 0.613, 13.534], [10.632, 1.544, 18.677], [2.114, 9.396, 20.737], [4.271, 7.223, 14.834], [2.223, 6.702, 12.458], [6.958, 3.852, 17.899], [1.953, 9.555, 16.594], [10.788, 3.243, 14.788], [7.33, 5.304, 20.566], [4.409, 7.554, 16.559], [5.787, 10.369, 14.393], [9.392, 1.3, 20.927], [1.293, 1.854, 14.698], [9.097, 10.384, 14.631], [3.749, 2.996, 15.819], [0.845, 4.359, 11.841], [4.997, 5.699, 14.367], [9.219, 9.71, 17.548], [2.807, 7.97, 17.098], [5.165, 2.008, 16.213], [4.947, 0.272, 16.719], [7.699, 6.173, 18.945], [6.773, 5.945, 14.704], [3.383, 10.394, 15.995]]}, "run_times": ["melt and quench of 2 cells with the learned potential PET-MAD, 64 runs (180 atoms): 3,212 to 9,440 s each on 4 vCPUs (AMD EPYC, Intel Xeon).", "r²SCAN relaxation, 128 runs (180 atoms): 86 to 940 s each on 16 vCPUs (AMD EPYC, Intel Xeon).", "HSE06 single point, 4 runs (180 atoms): 495 to 1,134 s each on 16 vCPUs (AMD EPYC)."]}